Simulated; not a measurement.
{"formula": "CeMnI6", "space_group": "P-31m", "property": "orbital make-up of the electronic states", "method": {"name": "r²SCAN+U+rVV10 (U = 1.7 eV on Mn), with Löwdin's projections of the states", "program": "our DFT code", "known_error": "In our tests on eleven compounds of Cr to Ni, VASP's U, which acts on other orbitals than our DFT code's, gave the d states 1 to 9 points more of the valence edge, in one made the lowest empty state another band's, and moved the d states' centre up by up to 0.4 eV and the anion's p down by up to 0.6 in the five where those were compared, while another choice of orbitals often changes a share by 10 to 60% of itself."}, "notes": ["Our DFT code projects the states on free atoms' orbitals, made orthogonal by Löwdin's method, and our own script averages over energy, so counts and shares are approximate.", "A shell's centre is the mean energy of the middle 80% of its filled states, over all its element's atoms, and its marks are the means around their 10% and 90% points. Its count includes its share of the bonds, so a formally empty shell has one too.", "Energies are from the valence-band top, and states are counted down to −12 eV, or −17 for Ce 5d and I 5p. A shell may have gaps between its marks, so its centre is a mean and needn't be a level. Weight in a distant band can pull a mark far out, and the centre too.", "The U lowers the filled states of the shell that it acts on and raises the empty ones, so these figures depend on its size.", "The shares of the highest filled and the lowest empty state are means over any states that are degenerate with them. Those within 0.3 eV can differ, since a flatter band nearby can outweigh that state.", "The rest of the states lies in shells that aren't named, such as most elements' outer s, or in no orbital, as between the atoms. Most metals' empty p shells aren't projected on, so their neighbours' counts and shares take in part of that weight.", "The d shell of Ce is wide enough to take in part of the neighbours' states, so its weight in the filled states can be too high.", "These states are calculated without spin–orbit coupling, which would split Ce 4f and I 5p.", "The remaining notes are on the crystal's structure and ground state.", "r²SCAN leaves the 4f electron of trivalent Ce at the Fermi level, which can make an insulator a metal. A partly filled 4f shell has several states in r²SCAN, and a calculation can end in one that is up to 0.1 eV per atom above the lowest.", "In our tests on five chlorides and bromides, the gap in r²SCAN with a U was up to 1.5 eV too narrow.", "With spin–orbit coupling a gap in r²SCAN+U+rVV10 is usually too narrow, so it needn't be nearer the real one than the gap without.", "r²SCAN+U+rVV10 can choose the wrong magnetic order, or give one to a crystal that really has none."], "caution": "The crystal's structure or ground state is in some doubt; see the notes after the results.", "values": {"filled_shells": {"Ce 5d": {"electrons_per_atom": 2.2, "centre_eV": null, "lower_mark_eV": null, "upper_mark_eV": -1.1}, "Ce 4f": {"electrons_per_atom": 1.1, "centre_eV": -0.81, "lower_mark_eV": -1.7, "upper_mark_eV": -0.3}, "Mn 3d": {"electrons_per_atom": 5.3, "centre_eV": -3.85, "lower_mark_eV": -4.2, "upper_mark_eV": -1.7}, "I 5p": {"electrons_per_atom": 5.3, "centre_eV": -1.55, "lower_mark_eV": -2.9, "upper_mark_eV": -0.4}}, "shares_within_0.3_eV_of_the_valence_band_top_percent": {"I 5p": 88, "Mn 3d": 6, "Ce 4f": 4, "Ce 5d": 1, "the rest": 1}, "shares_within_0.3_eV_of_the_conduction_band_bottom_percent": {"Ce 4f": 95, "I 5p": 5}, "shares_of_the_highest_filled_state_percent": {"I 5p": 100}, "shares_of_the_lowest_empty_state_percent": {"Ce 4f": 100}, "other_spins_edge_below_the_valence_band_top_eV": 0.02, "other_spins_edge_above_the_conduction_band_bottom_eV": 0.06, "top_and_bottom_have_opposite_spins": true}, "structure": {"cell": {"a": 7.246, "c": 7.181}, "sites": [["Ce", "1a", 0, 0, 0], ["Mn", "1b", 0, 0, 0.5], ["I", "6k", 0.3262, 0, 0.2616]], "relaxed_in": "r²SCAN+U+rVV10 (U = 1.7 eV on Mn)", "starting_structure": "a calculated one from the Alexandria database"}, "ground_state": {"method": "r²SCAN+U+rVV10", "program": "our DFT code", "energy_above_hull_meV_per_atom": 61, "magnetic_order": "ferromagnetic", "kind_of_order_is_decided_in_this_method": false}, "notes_on_the_results": {"notes": ["Part of Ce 5d lies far down, among the s bands, which pull its lower mark down to −10.9 eV, and can pull its centre too, which comes out at −2.96 eV, so neither is given as a value.", "The remaining notes are on the crystal's structure and ground state.", "The crystal's relaxation began in space group C2/m with 8 atoms in the primitive cell, and ended within 0.03 Å of the higher symmetry of space group P-31m.", "Another structure of this formula, one built by analogy with a form of BaUI₆, in space group C2/c, lies 17 meV per atom below the crystal.", "The magnetic order is undecided, since the lowest states are too close to rank with confidence. The spins lie 7.2 Å or more apart and hardly couple, so they would be paramagnetic at all but the lowest temperatures.", "Its Ce comes out tetravalent, with no moment, which is doubtful in a compound without N, O, F or Cl: in our tests Ce was trivalent in all 30 such compounds that had a gap and a measured structure, though most of their formulas ask for that. So the real crystal, if it exists, may have moments on Ce, and then a narrower gap or none, whatever the method's usual error."]}, "run_times": {"this_property": ["Our DFT code, r²SCAN+U+rVV10 single point with density of states (8 atoms, 100 k-points, 648-point k-mesh for the density of states, spin-polarised): 2.0 min on 16 vCPUs (Intel Xeon)."]}}